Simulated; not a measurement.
{"formula": "CeAg2TeO6", "space_group": "R-3", "property": "refractive index and optical absorption", "method": {"name": "r²SCAN by independent particles, moved to HSE06's gap, without excitons, local fields, phonons or spin–orbit coupling", "program": "dft", "known_error": "In our tests on 54 crystals with direct gaps over 1.2 eV, it missed the refractive index measured below the gap by 3% on average, while Abbe numbers were about a quarter too high, and absorption near the edge was often only half the measured."}, "notes": ["The onsets share the error of HSE06's gap. In our three tests on gaps that end in an empty f level, HSE06 without spin–orbit coupling lay 0 to 1.1 eV above the measured optical gap.", "The remaining notes are on the crystal's structure and ground state.", "r²SCAN puts Cu's and Ag's filled d levels too high, so such a compound's gap is typically 0.8 to 1.5 eV too narrow, and can close.", "With spin–orbit coupling a gap in r²SCAN is usually too narrow, so it needn't be nearer the real one than the gap without."], "caution": "Some of these results are doubtful; see the notes after them.", "structure": {"cell": {"a": 5.677, "c": 14.349}, "sites": [["Ag", "6c", 0, 0, 0.2492], ["Ce", "3a", 0, 0, 0], ["Te", "3b", 0, 0, 0.5], ["O", "18f", 0.0297, 0.4235, 0.2441]], "relaxed_in": "r²SCAN", "starting_structure": "a calculated one from the Alexandria database"}, "values": {"refractive_index_at_long_wavelengths": 2.21, "electronic_permittivity": 4.88, "refractive_index_at_589_nm": 2.34, "refractive_index_at_589_nm_by_polarisation": {"across c": 2.38, "along c": 2.27}, "birefringence_at_long_wavelengths": 0.07, "birefringence_at_589_nm": 0.101, "abbe_number": 8.8, "onset_of_direct_absorption_at_1_per_μm_eV": 2.92, "onset_above_band_gap_eV": 0.26, "onset_of_direct_absorption_at_10_per_μm_eV": 3.06, "direct_absorption_at_589_nm_per_μm": 0, "efficiency_of_an_ideal_solar_cell_0.5_μm_thick_by_direct_absorption_percent": 5.5}, "ground_state": {"method": "r²SCAN", "program": "dft", "energy_above_hull_meV_per_atom": 2, "magnetic_order": "none"}, "notes_on_the_results": {"notes": ["Every transition is moved up by 1.42 eV, which makes the least direct gap 2.78 eV, as in HSE06. The band gap in HSE06 is 2.66 eV, and without phonons nothing is absorbed between the two.", "The transition across r²SCAN's least direct gap, at Γ, is forbidden or nearly so: its Kane energy 2|p|²/m is under 0.01 eV. No transition at that point up to 3.0 eV higher has a mean Kane energy of 1 eV.", "The polarisations' onsets lie close together: their spread, from where one reaches 1 per μm to where all do, is 0.08 eV.", "Up to 10 eV, the mean ε₂, smoothed by 0.1 eV, has peaks of 4.4 at 3.5 eV, 2.9 at 6.2 eV and 4.2 at 7.8 eV.", "Sunlight (AM1.5G) offers 4.4 mA/cm² above the band gap of 2.66 eV, of which a film 500 nm thick on a mirror, with no reflection at its front, absorbs 2.5 by direct transitions. With only the radiative loss of a perfect absorber with that gap, a film's efficiency would be 5.5%. That is as uncertain as the absorption near the edge.", "The shift exceeds the gap that it corrects, so the strength of the absorption near the edge is uncertain. If p, d or f levels of Te form a band edge, spin–orbit coupling mixes them, which can brighten a weak or forbidden transition, though not one that parity forbids. r²SCAN misplaces the f levels of Ce, so the transitions from or to them are unreliable.", "Spin–orbit coupling, which is left out, narrows the least direct gap by 0.11 eV, and may move the onsets by as much. The Abbe number would be lower, with the edge so near to blue light."]}, "run_times": {"this_property": ["HSE06 single point with band energies (10 atoms, 5×5×5 k-mesh, bands at 5 k-points): 1.8 min on 16 vCPUs (Intel Xeon).", "r²SCAN single point with independent-particle optics (10 atoms, 5×5×5 k-mesh, 93 bands, k·p interpolation between the k-points): 55 s on 4 vCPUs (Intel Xeon).", "r²SCAN single point with independent-particle optics (10 atoms, 5×5×5 k-mesh, 1 k-point for the optics, 26 empty bands): 19 s on 4 vCPUs (Intel Xeon).", "Together these used 33 vCPU-minutes."]}}